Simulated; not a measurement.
{"formula": "AgHg2BS4", "space_group": "Pmn2_1", "property": "band gap under pressure", "method": {"name": "r²SCAN, from cells of slightly less and more volume with the shape and atoms relaxed, at 0 K", "program": "dft", "known_error": "In our tests of r²SCAN on nine mostly stiff crystals without moments, the gap's dE/d ln V was on average 1.0 eV from the measured one and its dE/dP 7 meV per GPa, though a soft crystal's error per GPa can be many times that."}, "notes": ["The slopes leave out spin–orbit coupling, which can change them.", "The remaining notes are on the crystal's structure and ground state.", "r²SCAN puts Cu's and Ag's filled d levels too high, so such a compound's gap is typically 0.6 to 1.1 eV too narrow, and can close."], "structure": {"cell": {"a": 7.796, "b": 6.621, "c": 6.456}, "sites": [["Ag", "2a", 0, 0.148, 0], ["Hg", "4b", 0.2432, 0.2992, 0.4694], ["B", "2a", 0, 0.8108, 0.4944], ["S", "2a", 0, 0.0816, 0.6084], ["S", "2a", 0, 0.8099, 0.1947], ["S", "4b", 0.2088, 0.6784, 0.5848]], "relaxed_in": "r²SCAN", "starting_structure": "a calculated one from the Alexandria database"}, "values": {"gap_slope_with_pressure_meV_per_GPa": 48.8, "gap_slope_with_log_volume_eV": -3.27, "least_direct_gap_slope_with_log_volume_eV": -3.22, "hydrostatic_bulk_modulus_GPa": 67.0}, "ground_state": {"method": "r²SCAN", "program": "dft", "energy_above_hull_meV_per_atom": 29, "band_gap_eV": 0.99, "band_gap_with_spin_orbit_eV": 0.97, "magnetic_order": "none"}, "notes_on_the_results": {"notes": ["With 2% less and more volume (steps of 0.02 in ln V), and the shape and atoms relaxed, the pressure changes by +1.40 and −1.28 GPa, which is a bulk modulus of 67.0 GPa. Each 1% of volume changes a by 0.41%, b by 0.33% and c by 0.26%.", "The r²SCAN gap changes by +66 meV when squeezed and by −65 meV when stretched, so dE/d ln V is −3.27 eV and dE/dP is 48.8 meV per GPa.", "The least direct gap changes by +65 meV when squeezed and by −63 meV when stretched, so its dE/d ln V is −3.22 eV and its dE/dP is 48.0 meV per GPa."]}, "run_times": {"this_property": ["r²SCAN relaxation in a fixed cell, 8 runs (16 atoms, 120 k-points): from 20 s (3 steps) to 40 s (6 steps) on 16 vCPUs (AMD EPYC), summing to 3.7 min.", "r²SCAN single point with band energies, 3 runs (16 atoms, bands at 48 k-points): from 12 s (36 k-points) to 16 s (72 k-points) on 16 vCPUs (AMD EPYC), summing to 40 s.", "Together these used 70 vCPU-minutes."]}}